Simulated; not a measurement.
{"formula": "Ca2ZnIn", "space_group": "P4/mmm", "property": "Bader charges", "method": {"name": "r²SCAN, with Bader's analysis of the density", "program": "our DFT code", "known_error": "In our tests on over 100 crystals, our DFT code's and VASP's mean charges of an element differed by 0.01 e in the median, and by about 0.3 e at most, in perchlorates, where our DFT code's match a calculation with all the electrons."}, "notes": ["A Bader charge is not an oxidation state: in a salt it's usually smaller, and in an alloy it also counts how the atoms share the space.", "Our own script averages the atoms' charges, and gives any maximum of the density on a bond between two like atoms of a non-metal or metalloid to those atoms.", "Electrons between the atoms, as in an electride, count as an atom's unless the density has a maximum there."], "values": {"mean_charges_e": {"Ca": 1.31, "Zn": -1.08, "In": -1.53}, "mean_basin_volumes_Å3": {"Ca": 15.6, "Zn": 33.5, "In": 41.6}}, "structure": {"cell": {"a": 5.365, "c": 3.692}, "sites": [["Ca", "2e", 0, 0.5, 0.5], ["Zn", "1a", 0, 0, 0], ["In", "1c", 0.5, 0.5, 0]], "relaxed_in": "r²SCAN", "starting_structure": "a calculated one from the Alexandria database"}, "ground_state": {"method": "r²SCAN", "program": "our DFT code", "energy_above_hull_meV_per_atom": 33, "magnetic_order": "none"}, "run_times": {"this_property": ["Our DFT code, r²SCAN single point with Bader charges (4 atoms, 1,944 k-points): 22 s on 4 vCPUs (Intel Xeon)."]}}